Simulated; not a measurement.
{"material": "TiCo₂Ga on GaN(000-1)", "family": "contacts to nitride semiconductors", "design": {"semiconductor": "GaN", "face": "(000-1)", "contact": "TiCo2Ga"}, "name": "TiCo₂Ga on GaN(000-1)", "semiconductor": "GaN", "semiconductor_face": "(000-1)", "contact": "TiCo2Ga", "contact_structure": "relaxed from COD 1525031", "contact_space_group": "Fm-3m", "spin": "parallel moments", "terminating_element": null, "segregated_element": null, "method": "Periodic cells of alternating semiconductor and contact, each with two interfaces and its own orientation of the contact, which takes the strain. The learned potential PET-MAD chose each cell's endings and arrangement. Our DFT code then relaxed all but the semiconductor's middle in r²SCAN (PAW, 480 eV). A barrier joins r²SCAN's Fermi level to the bulk's HSE06 band edges through the electrostatic potential in that middle, with spin–orbit coupling in the valence edge. It is the named face's, and the interface energy is the mean of that face's and the opposite one's. The interface energy is against the bulk semiconductor and the strained contact, whose strain energy is the learned potential's, at the chemical potentials given, which are in the middle of any range that is left free, and against the pure element for any added atoms. That with no reservoir has each cell at the potentials that favour it least, of those that the two crystals allow. A relaxation has settled once its forces are under 0.12 eV/Å and the next step promises under 0.03 eV, or once they are under 0.35 eV/Å and two steps have gained under 0.03 eV.", "check_against_measurements": {"summary": "This method failed its comparison with measurements on such contacts. Against published electron barriers of 13 contacts on GaN and AlN, it was 1.16 eV off (root mean square), though studies of n-type and p-type layers differ by more than that among themselves. Within one study, the difference between two contacts was 1.00 eV off, which is worse than the 0.42 eV of predicting none. AlGaN₂, BN, most compounds and interface energies are unchecked. That comparison came before the search was made to favour stoichiometric faces, and a rerun of most of its cases was still worse than predicting none. The calculated gaps of GaN and AlN are 3.15 and 5.61 eV, against a measured 3.43 (Liu et al., MRS Proceedings) and 6.02 (Physical Review B 82, 075208, 2010). So these values are this method's, and aren't known to be a real contact's.", "properties": {}}, "notes": ["with one cell, the barrier is that of the arrangement found, and another search could give a different one", "on this polar face the barrier is rough, as the potential's slope in the semiconductor's middle is followed in a straight line to the face", "every interface is clean and at 0 K; the search lets the outer 3 to 4 Å of each crystal mix, which for a reactive metal can take up most or all of the contact, as that may be only 11 Å thick", "the search is short and can miss the lowest arrangement, and the barriers have no image lowering or band bending", "the k-mesh is shifted to leave out the zone's centre, so states at a band's very edge aren't sampled; a negative barrier means that the Fermi level lies in the band, and its size is rough", "VASP supplied the band edges' small steps from the k-mesh to the true extrema, and the spin–orbit shift", "in choosing the cells, any more or less N than a stoichiometric face has was priced at whichever end of the semiconductor's range of chemical potentials favours it least", "the learned potential has no spin; in r²SCAN the moments were set parallel and no other order was tried, though the real crystal may be antiferromagnetic or nonmagnetic", "the search could add or remove outer atoms, so the element that meets the contact needn't be the one that usually ends this face"], "caution": "Some of these results are doubtful; see the notes after them.", "electron_barrier_eV": 1.0, "hole_barrier_eV": 2.16, "hse06_band_gap_eV": 3.15, "interface_energy_J_per_m2": 0.73, "interface_energy_with_no_reservoir_J_per_m2": 2.37, "values_are": "means over the cells", "cells_without_a_result": 0, "barrier_standard_error_eV": 0.27, "barrier_standard_error_is": "from the 0.27 eV by which such a contact's cells usually scatter", "chemical_potentials_against_the_elements_eV": {"Ga": -0.65, "N": -0.65, "Ti": -0.69, "Co": -0.34}, "cells": [{"contact_face": "(111)", "contact_strains_percent": [3.0, 3.0], "area_angstrom2": 61.6, "formula": "Co32Ga71N62Ti22", "electron_barrier_eV": 1.0, "hole_barrier_eV": 2.16, "interface_energy_J_per_m2": 0.73, "rough_electron_barrier_at_the_opposite_face_eV": 0.79, "k_mesh": [4, 4, 1], "largest_force_eV_per_angstrom": 0.752, "relaxation_settled": false, "thickest_mixed_layer_angstrom": 0.9, "contact_atoms": 70, "contact_atoms_over_3.6_angstrom_from_the_semiconductors": 42, "structure_from_the_learned_potential": {"lattice_angstrom": [[6.377, 5.523, 0.0], [-7.971, 2.761, 0.0], [-2.466, 1.553, 36.281]], "species": ["Ti", "Ti", "Ti", "Ti", "Co", "Co", "Co", "Co", "Ga", "Ga", "Ga", "Ga", "Co", "Co", "Co", "Co", "Ti", "Ti", "N", "N", "Ti", "Ti", "N", "N", "N", "N", "Ti", "Ga", "Ga", "N", "Ga", "N", "Ga", "Ga", "Ga", "N", "N", "N", "N", "N", "Ga", "Ga", "Ga", "Ga", "Ga", "Ga", "Ga", "Ga", "N", "N", "N", "N", "N", "N", "N", "Ga", "Ga", "Ga", "Ga", "Ga", "Ga", "Ga", "N", "N", "N", "N", "N", "N", "N", "Ga", "Ga", "Ga", "Ga", "Ga", "Ga", "Ga", "N", "N", "N", "N", "N", "N", "N", "Ga", "Ga", "Ga", "Ga", "Ga", "Ga", "Ga", "N", "N", "N", "N", "N", "N", "N", "Ga", "Ga", "Ga", "Ga", "Ga", "Ga", "Ga", "N", "N", "N", "N", "N", "N", "N", "Ga", "Ga", "Ga", "Ga", "Ga", "Ga", "Ga", "N", "N", "N", "N", "N", "N", "N", "Ti", "Ga", "Ga", "Ga", "Ga", "Ga", "Ga", "N", "N", "N", "N", "N", "N", "N", "Ti", "Ti", "Ti", "Ti", "Co", "Co", "Co", "Co", "Ga", "Ga", "Ga", "Ga", "Co", "Co", "Co", "Co", "Ti", "Ti", "Ti", "Ti", "Co", "Co", "Co", "Co", "Ga", "Ga", "Ga", "Ga", "Co", "Co", "Co", "Co", "Ti", "Ti", "Ti", "Ti", "Co", "Co", "Co", "Co", "Ga", "Ga", "Ga", "Ga", "Co", "Co", "Co", "Co"], "cartesian_positions_angstrom": [[-1.64, 6.242, -14.22], [2.308, 4.871, -14.04], [-4.841, 3.504, -14.036], [-0.862, 2.096, -13.924], [-7.275, 3.034, -13.279], [-4.03, 5.728, -13.208], [-3.244, 1.647, -13.224], [0.022, 4.52, -13.076], [4.619, 5.248, -12.584], [1.489, 2.603, -12.51], [0.804, 6.862, -12.518], [-2.35, 3.945, -12.521], [-1.562, 6.354, -12.006], [2.433, 4.81, -11.466], [-5.003, 3.702, -11.487], [-0.4, 3.008, -10.845], [-3.096, 1.763, -10.788], [0.17, 0.188, -10.708], [-3.394, 3.656, -10.192], [1.712, 6.213, -10.145], [-3.382, 5.599, -10.63], [-0.025, 5.355, -10.454], [-1.31, 1.337, -10.066], [-1.642, 6.509, -9.99], [3.18, 3.835, -9.907], [-6.205, 3.517, -9.912], [1.648, 2.678, -9.875], [1.645, 6.393, -8.153], [-3.246, 3.661, -8.169], [0.007, 5.524, -7.518], [-1.551, 0.994, -8.123], [-3.196, 5.49, -7.467], [-1.618, 6.454, -8.036], [3.256, 3.786, -7.972], [-6.332, 3.527, -7.967], [1.575, 2.745, -7.631], [3.247, 5.591, -7.435], [-4.738, 2.678, -7.431], [-0.026, 0.0, -7.43], [-1.658, 2.799, -7.445], [-0.155, 3.686, -8.227], [-4.762, 2.738, -5.477], [-3.188, 5.503, -5.487], [-1.605, 2.776, -5.5], [0.009, 5.516, -5.516], [-0.013, -0.0, -5.467], [1.581, 2.763, -5.537], [3.203, 5.55, -5.477], [-6.369, 3.687, -4.912], [3.179, 3.682, -4.918], [-3.192, 3.679, -4.864], [-1.591, 6.432, -4.892], [-1.589, 0.937, -4.866], [0.004, 3.678, -4.904], [1.59, 6.429, -4.873], [-6.377, 3.682, -2.917], [3.188, 3.682, -2.917], [-3.188, 3.682, -2.917], [-1.594, 6.443, -2.917], [-1.594, 0.92, -2.917], [0.0, 3.682, -2.917], [1.594, 6.443, -2.917], [-4.783, 2.761, -2.277], [-3.188, 5.522, -2.277], [-1.594, 2.761, -2.277], [0.0, 5.522, -2.277], [0.0, 0.0, -2.277], [1.594, 2.761, -2.277], [3.188, 5.522, -2.277], [-4.783, 2.761, -0.32], [-3.188, 5.522, -0.32], [-1.594, 2.761, -0.32], [0.0, 5.522, -0.32], [0.0, 0.0, -0.32], [1.594, 2.761, -0.32], [3.188, 5.522, -0.32], [-6.377, 3.682, 0.32], [3.188, 3.682, 0.32], [-3.188, 3.682, 0.32], [-1.594, 6.443, 0.32], [-1.594, 0.92, 0.32], [0.0, 3.682, 0.32], [1.594, 6.443, 0.32], [-6.377, 3.682, 2.277], [3.188, 3.682, 2.277], [-3.188, 3.682, 2.277], [-1.594, 6.443, 2.277], [-1.594, 0.92, 2.277], [0.0, 3.682, 2.277], [1.594, 6.443, 2.277], [-4.783, 2.761, 2.917], [-3.188, 5.522, 2.917], [-1.594, 2.761, 2.917], [0.0, 5.522, 2.917], [0.0, 0.0, 2.917], [1.594, 2.761, 2.917], [3.188, 5.522, 2.917], [-4.778, 2.775, 4.857], [-3.184, 5.519, 4.86], [-1.605, 2.762, 4.858], [-0.003, 5.526, 4.865], [0.001, 0.006, 4.849], [1.598, 2.758, 4.856], [3.195, 5.528, 4.854], [-6.382, 3.677, 5.522], [3.193, 3.685, 5.502], [-3.188, 3.684, 5.55], [-1.6, 6.458, 5.519], [-1.586, 0.922, 5.52], [-0.004, 3.67, 5.502], [1.597, 6.456, 5.493], [1.597, 6.49, 7.411], [-0.01, 3.618, 7.421], [3.218, 3.69, 7.426], [-1.574, 0.927, 7.452], [-1.623, 6.484, 7.45], [-6.387, 3.662, 7.456], [-3.191, 3.687, 7.509], [-0.005, 5.5, 7.994], [3.179, 5.554, 8.05], [1.63, 2.753, 8.061], [-3.172, 5.543, 8.138], [-4.811, 2.774, 8.157], [-1.596, 2.736, 8.16], [-0.008, 0.018, 8.211], [-0.02, 5.372, 9.9], [3.091, 5.614, 9.941], [1.761, 2.78, 9.956], [-3.125, 5.569, 10.097], [-4.878, 2.778, 10.127], [-1.617, 2.662, 10.128], [-0.015, 0.013, 10.206], [1.412, 6.396, 10.595], [-3.209, 3.686, 10.605], [3.261, 3.795, 10.644], [0.074, 3.542, 10.631], [-1.433, 6.4, 10.722], [-1.701, 0.837, 10.949], [-6.412, 3.776, 10.947], [0.565, 2.46, 12.31], [3.815, 4.767, 12.356], [0.076, 6.458, 12.404], [-3.256, 3.643, 12.554], [-1.608, 1.766, 13.109], [-5.729, 3.137, 13.146], [-2.529, 5.954, 13.39], [1.488, 4.575, 13.476], [6.258, 5.464, 13.932], [2.33, 6.865, 13.937], [-0.922, 4.126, 13.962], [3.034, 2.681, 13.977], [0.645, 2.227, 14.787], [-0.119, 6.435, 14.826], [3.886, 5.026, 14.821], [-3.336, 3.646, 14.943], [-1.723, 1.802, 15.583], [-5.714, 3.18, 15.606], [-2.53, 5.938, 15.662], [1.464, 4.56, 15.676], [-0.94, 4.093, 16.487], [3.044, 2.71, 16.491], [2.262, 6.881, 16.465], [6.25, 5.489, 16.461], [-3.323, 3.641, 17.348], [0.654, 2.257, 17.272], [-0.133, 6.405, 17.293], [3.855, 5.027, 17.258], [-5.722, 3.185, 18.102], [-1.726, 1.801, 18.09], [-2.524, 5.947, 18.147], [1.456, 4.56, 18.135], [6.241, 5.482, 18.913], [2.255, 6.866, 18.912], [3.049, 2.724, 18.931], [-0.936, 4.104, 18.931], [-3.328, 3.659, 19.814], [0.657, 2.261, 19.746], [-0.14, 6.404, 19.76], [3.855, 5.02, 19.676], [-5.713, 3.185, 20.569], [-1.725, 1.824, 20.554], [-2.521, 5.925, 20.642], [1.438, 4.566, 20.592], [6.263, 5.49, 21.326], [2.257, 6.896, 21.312], [3.03, 2.702, 21.341], [-0.942, 4.1, 21.377]]}, "structure_relaxed_in_r2scan": {"lattice_angstrom": [[6.377, 5.523, 0.0], [-7.971, 2.761, 0.0], [-2.474, 1.484, 36.438]], "species": ["Ti", "Ti", "Ti", "Ti", "Co", "Co", "Co", "Co", "Ga", "Ga", "Ga", "Ga", "Co", "Co", "Co", "Co", "Ti", "Ti", "N", "N", "Ti", "Ti", "N", "N", "N", "N", "Ti", "Ga", "Ga", "N", "Ga", "N", "Ga", "Ga", "Ga", "N", "N", "N", "N", "N", "Ga", "Ga", "Ga", "Ga", "Ga", "Ga", "Ga", "Ga", "N", "N", "N", "N", "N", "N", "N", "Ga", "Ga", "Ga", "Ga", "Ga", "Ga", "Ga", "N", "N", "N", "N", "N", "N", "N", "Ga", "Ga", "Ga", "Ga", "Ga", "Ga", "Ga", "N", "N", "N", "N", "N", "N", "N", "Ga", "Ga", "Ga", "Ga", "Ga", "Ga", "Ga", "N", "N", "N", "N", "N", "N", "N", "Ga", "Ga", "Ga", "Ga", "Ga", "Ga", "Ga", "N", "N", "N", "N", "N", "N", "N", "Ga", "Ga", "Ga", "Ga", "Ga", "Ga", "Ga", "N", "N", "N", "N", "N", "N", "N", "Ti", "Ga", "Ga", "Ga", "Ga", "Ga", "Ga", "N", "N", "N", "N", "N", "N", "N", "Ti", "Ti", "Ti", "Ti", "Co", "Co", "Co", "Co", "Ga", "Ga", "Ga", "Ga", "Co", "Co", "Co", "Co", "Ti", "Ti", "Ti", "Ti", "Co", "Co", "Co", "Co", "Ga", "Ga", "Ga", "Ga", "Co", "Co", "Co", "Co", "Ti", "Ti", "Ti", "Ti", "Co", "Co", "Co", "Co", "Ga", "Ga", "Ga", "Ga", "Co", "Co", "Co", "Co"], "cartesian_positions_angstrom": [[-1.654, 6.274, -14.336], [2.326, 4.892, -14.143], [-4.853, 3.518, -14.183], [-0.857, 2.116, -14.095], [-7.306, 3.041, -13.307], [-4.014, 5.729, -13.257], [-3.274, 1.727, -13.207], [0.051, 4.45, -13.003], [4.635, 5.262, -12.725], [1.547, 2.537, -12.592], [0.728, 6.819, -12.746], [-2.312, 3.993, -12.712], [-1.62, 6.323, -12.071], [2.482, 4.857, -11.484], [-5.078, 3.429, -11.354], [-0.363, 2.99, -10.812], [-3.09, 1.768, -10.789], [0.114, 0.177, -10.771], [-3.396, 3.63, -10.104], [1.746, 6.273, -10.073], [-3.406, 5.517, -10.714], [0.041, 5.487, -10.569], [-1.339, 1.301, -10.042], [-1.661, 6.504, -10.042], [3.182, 3.788, -9.93], [-6.303, 3.514, -9.85], [1.638, 2.652, -9.894], [1.646, 6.408, -8.148], [-3.236, 3.666, -8.168], [0.001, 5.542, -7.485], [-1.549, 0.996, -8.136], [-3.18, 5.504, -7.441], [-1.615, 6.46, -8.109], [3.268, 3.779, -8.022], [-6.337, 3.535, -7.953], [1.589, 2.752, -7.576], [3.25, 5.58, -7.415], [-4.737, 2.693, -7.391], [-0.031, -0.006, -7.404], [-1.636, 2.804, -7.431], [-0.161, 3.724, -8.279], [-4.761, 2.741, -5.476], [-3.185, 5.51, -5.505], [-1.596, 2.779, -5.516], [0.004, 5.52, -5.538], [-0.015, -0.005, -5.479], [1.581, 2.77, -5.566], [3.204, 5.544, -5.491], [-6.372, 3.691, -4.877], [3.181, 3.681, -4.88], [-3.186, 3.683, -4.84], [-1.591, 6.434, -4.855], [-1.589, 0.939, -4.842], [0.008, 3.684, -4.874], [1.592, 6.428, -4.847], [-6.377, 3.682, -2.917], [3.188, 3.682, -2.917], [-3.188, 3.682, -2.917], [-1.594, 6.443, -2.917], [-1.594, 0.92, -2.917], [0.0, 3.682, -2.917], [1.594, 6.443, -2.917], [-4.783, 2.761, -2.277], [-3.188, 5.522, -2.277], [-1.594, 2.761, -2.277], [0.0, 5.522, -2.277], [0.0, 0.0, -2.277], [1.594, 2.761, -2.277], [3.188, 5.522, -2.277], [-4.783, 2.761, -0.32], [-3.188, 5.522, -0.32], [-1.594, 2.761, -0.32], [0.0, 5.522, -0.32], [0.0, 0.0, -0.32], [1.594, 2.761, -0.32], [3.188, 5.522, -0.32], [-6.377, 3.682, 0.32], [3.188, 3.682, 0.32], [-3.188, 3.682, 0.32], [-1.594, 6.443, 0.32], [-1.594, 0.92, 0.32], [0.0, 3.682, 0.32], [1.594, 6.443, 0.32], [-6.377, 3.682, 2.277], [3.188, 3.682, 2.277], [-3.188, 3.682, 2.277], [-1.594, 6.443, 2.277], [-1.594, 0.92, 2.277], [0.0, 3.682, 2.277], [1.594, 6.443, 2.277], [-4.783, 2.761, 2.917], [-3.188, 5.522, 2.917], [-1.594, 2.761, 2.917], [0.0, 5.522, 2.917], [0.0, 0.0, 2.917], [1.594, 2.761, 2.917], [3.188, 5.522, 2.917], [-4.778, 2.771, 4.878], [-3.184, 5.518, 4.882], [-1.602, 2.761, 4.879], [-0.002, 5.523, 4.884], [0.002, 0.003, 4.87], [1.598, 2.757, 4.877], [3.193, 5.525, 4.876], [-6.38, 3.678, 5.504], [3.193, 3.684, 5.488], [-3.188, 3.682, 5.526], [-1.596, 6.453, 5.5], [-1.587, 0.92, 5.499], [-0.001, 3.672, 5.49], [1.596, 6.451, 5.481], [1.589, 6.477, 7.439], [-0.005, 3.63, 7.45], [3.217, 3.688, 7.45], [-1.578, 0.928, 7.467], [-1.608, 6.472, 7.469], [-6.381, 3.667, 7.474], [-3.191, 3.681, 7.524], [-0.003, 5.499, 7.989], [3.181, 5.549, 8.023], [1.629, 2.753, 8.046], [-3.171, 5.538, 8.097], [-4.805, 2.768, 8.121], [-1.595, 2.741, 8.12], [-0.004, 0.014, 8.16], [-0.018, 5.372, 9.949], [3.105, 5.599, 9.954], [1.751, 2.777, 9.988], [-3.138, 5.573, 10.103], [-4.871, 2.779, 10.148], [-1.608, 2.674, 10.15], [-0.017, 0.022, 10.196], [1.428, 6.399, 10.532], [-3.204, 3.691, 10.562], [3.26, 3.792, 10.603], [0.072, 3.55, 10.593], [-1.455, 6.407, 10.677], [-1.691, 0.844, 10.854], [-6.413, 3.768, 10.867], [0.516, 2.443, 12.374], [3.869, 4.759, 12.406], [0.027, 6.558, 12.444], [-3.28, 3.653, 12.536], [-1.704, 1.813, 13.084], [-5.741, 3.214, 13.005], [-2.532, 5.97, 13.348], [1.483, 4.564, 13.401], [6.255, 5.49, 13.962], [2.302, 6.873, 13.954], [-0.935, 4.138, 13.989], [3.04, 2.684, 13.994], [0.663, 2.249, 14.768], [-0.133, 6.399, 14.823], [3.873, 5.021, 14.79], [-3.296, 3.638, 14.911], [-1.709, 1.794, 15.629], [-5.712, 3.169, 15.617], [-2.518, 5.942, 15.713], [1.466, 4.558, 15.69], [-0.932, 4.09, 16.495], [3.071, 2.695, 16.472], [2.26, 6.879, 16.441], [6.261, 5.483, 16.435], [-3.316, 3.635, 17.37], [0.668, 2.263, 17.295], [-0.125, 6.396, 17.33], [3.852, 5.022, 17.276], [-5.722, 3.183, 18.091], [-1.726, 1.797, 18.105], [-2.524, 5.939, 18.164], [1.459, 4.554, 18.146], [6.246, 5.481, 18.913], [2.251, 6.862, 18.923], [3.054, 2.714, 18.94], [-0.933, 4.099, 18.964], [-3.326, 3.654, 19.858], [0.665, 2.262, 19.791], [-0.148, 6.406, 19.817], [3.864, 5.008, 19.707], [-5.724, 3.173, 20.607], [-1.728, 1.801, 20.598], [-2.523, 5.916, 20.682], [1.439, 4.564, 20.628], [6.259, 5.483, 21.33], [2.244, 6.901, 21.35], [3.01, 2.677, 21.366], [-0.944, 4.073, 21.468]]}}], "notes_on_the_results": {"notes": ["in cell 1 one or more of the contact's atoms have at least four N neighbours, as in their nitride, which the mixed layer's thickness can miss; the barrier is that of this reacted interface", "the relaxation of cell 1 stopped before it had settled, so those values aren't a fully relaxed interface's", "the search could add or remove atoms at the chemical potentials given, as if from a reservoir, and the interface energy includes what that gained; had the two crystals been their only source, with pure elements left over, the same cells would give 2.37 J/m², or less if those elements reacted in turn"]}, "run_times": ["structure search with the learned potential PET-MAD (187 atoms): 811 s on 16 vCPUs (AMD EPYC).", "r²SCAN relaxation in our DFT code (187 atoms): 9,652 s on 16 vCPUs (Intel Xeon).", "r²SCAN single point in our DFT code (187 atoms): 3,323 s on 60 vCPUs (Intel Xeon)."]}